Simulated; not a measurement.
{"formula": "Tl2Hg3Te4", "space_group": "C2/c", "property": "band gap", "method": {"name": "HSE06, without phonons or spin–orbit coupling, but for the values that name the coupling", "program": "dft", "known_error": "In our tests on 56 compounds of Tl, Pb or Bi, HSE06 without spin–orbit coupling missed the measured gap by 0.5 eV on average, and was usually too wide."}, "notes": ["The change that spin–orbit coupling makes to the gap is from HSE06 made self-consistent with it.", "HSE06's band edges weren't searched for again with the coupling, so its gap with that may really be narrower.", "In our tests on 16 gaps under 4 eV, HSE06 with the coupling was 0.2 eV narrower than measured on average, and it can be 1 eV narrower in an ionic crystal."], "caution": "The crystal's structure or ground state is in some doubt; see the notes after the results.", "structure": {"cell": {"a": 12.718, "b": 7.432, "c": 13.809, "beta": 117.38}, "sites": [["Tl", "8f", 0.1561, 0.0887, 0.0424], ["Hg", "4e", 0, 0.1399, 0.25], ["Hg", "8f", 0.0571, 0.3749, 0.6521], ["Te", "8f", 0.1064, 0.3658, 0.4368], ["Te", "8f", 0.1872, 0.0964, 0.7698]], "relaxed_in": "r²SCAN+rVV10", "starting_structure": "a measured one from the Crystallography Open Database"}, "values": {"band_gap_eV": 1.31, "gap_type": "direct", "valence_top_at": "Γ", "conduction_bottom_at": "Γ", "least_direct_gap_eV": 1.31, "band_gap_with_spin_orbit_eV": 1.12, "least_direct_gap_with_spin_orbit_eV": 1.12}, "measured": ["The measured optical gap is 0.9 eV, at an unstated temperature, taken here to be of the form with space group C2/c (Johnsen et al., Chemistry of Materials, 2011).", "A measured optical gap includes the effect of vibrations, which usually narrow it, by as much as 1 eV in the widest gaps. The exciton's binding lowers it too, and only some calculations include that. It can lie above a calculated one where the gap is indirect or forbidden, or where it is read from a Tauc plot, which depends on the kind of transition that is assumed."], "ground_state": {"method": "r²SCAN+rVV10", "program": "dft", "energy_above_hull_meV_per_atom": 0, "band_gap_eV": 0.96, "band_gap_with_spin_orbit_eV": 0.82, "magnetic_order": "none"}, "notes_on_the_results": {"notes": ["The remaining notes are on the crystal's structure and ground state.", "The ground state's band edges weren't searched for again with spin–orbit coupling, so its gap with that may be too wide."]}, "run_times": {"this_property": ["HSE06 single point with band energies (18 atoms, 30 k-points, bands at 8 k-points): 45 s on 32 vCPUs (AMD EPYC).", "HSE06 single point (18 atoms, 9 k-points): 20 s on 16 vCPUs (AMD EPYC).", "HSE06+SOC single point (18 atoms, 9 k-points): 70 s on 32 vCPUs (AMD EPYC).", "Together these used 67 vCPU-minutes."]}}